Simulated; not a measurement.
{"film": "Ru", "face": "Ru(0001)", "precursor": "Ru(chd)(CO)3", "co_reactants": ["CH3OH"], "abbreviations": {"chd": "1,3-cyclohexadiene, C6H8", "C6H6": "benzene, C6H6"}, "about": "A calculated cycle of thermal atomic layer deposition (ALD), in growth on one face of the film itself, so it says nothing of nucleation on another material. Its values are calculated, and use a measurement only where they say so. The precursor and the process may never have been tried, and volatility wasn't calculated. * marks an adsorbed species, (g) a gas and (s) a solid. Formulas show which atoms are joined, and no multiple bonds.", "caveat": "In rev-vdW-DF2's tests of this slab with Cl, CO and an adatom, a finer k-mesh than the energies' moved an energy of adsorption by up to 0.01 eV (0.5%), a wider cell (where the site was the same) by 0.01 eV (0.6%), and more held layers by 0.07 eV (3.3%), where the percentages are of those energies' mean size.", "series": ["Thermal ALD on Ru(0001) with CH3OH, in which the metal's precursor changes", "Thermal ALD on Ru(0001) from Ru(chd)(CO)3, in which the co-reactant changes", "Thermal ALD from Ru(chd)(CO)3 and CH3OH, in which the film or its face changes"], "conditions": "Ru(chd)(CO)3 at 10 Pa for 2 s, then CH3OH at 100 Pa for 10 s, each followed by 5 s in vacuum.", "method": {"slab": "The slab was cut from the crystal at rev-vdW-DF2's lattice (a = 2.711, c = 4.276 Å), and is 6.4 Å thick, with its lowest 50% of atoms held.", "dft": "Plane-wave PAW DFT in our DFT code. Each adsorbed fragment and each step was calculated alone on a slab about 11 to 14 Å wide. Learned potentials proposed poses and paths, and rev-vdW-DF2 gave the structures and the adsorbates' harmonic vibrations. r²SCAN+rVV10, optB88-vdW and RPBE are single points on those. optB88-vdW is close kin to rev-vdW-DF2, so their agreement shows little. RPBE has no dispersion, and can leave a molecule unbound on those structures, which acts as a false barrier to its landing, so its kinetics means little for bulky precursors.", "network": "The steps were listed by rule: the loss of each ligand, the scissions of small fragments, chosen transfers of H and of ligands, and the ways to volatile products. A step outside that list may be faster. A metal complex or silane that any of our cycles doses is taken only in the pose in which it lands, even where a step makes it on the face. Some have a form that is lower by 0.2 to about 2 eV, so such a step can be far too slow. A larger ligand breaks down only by the one or two routes that a rough search with the learned potential PET-MAD found easiest, and takes H in one order. That choice matters: for one Ru precursor, adding other cycles' carbon fragments cut the growth 7 to 600 times, and the precursor's own deposition thousands of times.", "rates": "Harmonic transition-state theory, on the adsorbates' own modes less a saddle's lowest, with those under 50 cm⁻¹ raised to that, and ideal gases with their full entropy. There's no tunnelling, and equivalent paths count once. Diffusion and a molecule's landing in its adsorbed state are assumed to have no barrier. An atom joins or leaves a solid, with no barrier, as a bare adatom. On a flat face a lone one usually lies well above the solid, so the last ligand may leave more easily at a real step or island. A metal atom can also do so with one of the face's O, as at a kink, and in a further run with one halogen. Either can give etching, which may or may not be real. Where DFT's layers of a compound film's own elements, or of Al or Zn, gather into islands, atoms also pass straight between those and the solids, which can speed etching as well as growth, though a step's values are a lone adatom's. Other atoms first have to leave theirs.", "simulation": "Our own mean-field rate equations, with 15 sites a nm² and nothing fitted to measurements, ran from the clean face for up to 100 cycles. Residues can go on building up for thousands, so even a growth that isn't marked as still changing may later fall, or stop. By-products never return, one with a metal, Si or B but no C or H leaves no faster than its vapour pressure in that functional allows (where it isn't also a reactant, and the calculated solids and 100 Pa of O2 can make it up; RPBE's is often many powers of ten above the others', and can give false etching), and the face keeps its structure. In a cycle, residues stay on top and block the face, and a solid that their chemical potentials favour is only noted. The precursor was also run by itself, on the steps that all its cycles on this face share, and once more with its metal's carbides, nitrides, oxides and phosphides free to grow and one atomic layer of the film within reach. Any carbon of its own can also become graphite, with no barrier, in a third such run, and in no other. In those three its own O, and its N except on a nitride, are crowded as its other fragments are. No other solid has a surface of its own, so the model can miss the growth of an oxide that ends a real window. The cycles ended sooner only where they repeated exactly, or were very slow to integrate. Any others are marked as still changing if their deposit varied by over 5% plus 0.005 atoms a nm² in the last 30, unless they swing. A swing's mean can depend on the time steps. Bare foreign adatoms that are under 1e-20 a site name no solid, unless the face also holds islands of them, or bare carbon chains.", "crowding": "A fragment's binding weakens as in DFT's layers of it, or of one with the same two or more atoms other than H, and steeply beyond the densest, which a small cell can make too sharp for a large ligand. Any other, and NH3, is raised by the layer's spreading pressure times its van der Waals footprint, and if it's volatile by at most its binding. Any attraction in DFT's layers is left out, unless single atoms gather into islands. A gas with a calculated vapour pressure counts as volatile above 1e-4 Pa, a sharp switch that can itself start or stop the growth. Only this cycle's own layers lend their curves, so another cycle on this face may crowd the same fragment differently. A molecule that may lie on top of the layer takes almost no room, so one that evaporates slowly can pile up past a layer. A metal complex's saddle is raised as its reactants are, and any other by the mean of its two sides. There are no hydrogen bonds between unlike species, so NH3 and H2O are hindered too much. In 5678 of our rev-vdW-DF2 calculations of a fragment or a saddle in a layer of another, made after this rule was chosen, the mean rise was 0.52 eV, and 0.80 eV by this rule, whose mean error was 0.50 eV (77% of the rises' mean size). 40% of those layers were of O, CO, Cl or F, and 75% on pure metals. A full layer can jam, since a step's products need their whole size in it, which can give a false lack of growth. Growth can be very sensitive to those sizes: making one residue 7% smaller cut one cycle's a hundredfold, and giving fragments that differ only in H their own sizes, in place of one, moved some onsets by over 200 K, in several functionals alike. The model also assumes that H crowds only H, that bare metal atoms crowd only each other, that a co-reactant's own O, N, halogen, Si, B, Al or Zn species crowd only each other (but for O beside a halide or oxide precursor), and that all the rest crowd each other. In DFT's layers those groups do crowd each other. The assumption stands in for a real layer's defects and for reactions on top of it, so the groups' amounts can add up to more than a real face holds. One further run has a single group. Where a layer was calculated in two cells, and its lone fragment binds more strongly in the wider one than in the narrower, that gain is left out, as is any smaller repulsion."}, "checks_against_measurements": ["This model missed our pass mark against published processes (70% of each outcome right, and temperatures within 50 K, better than guessing their median and 75% in order). So did an earlier version, whose cases guided its changes. It ran at its own doses, on flat faces, and is fitted to no case, but wasn't built blind to any. Growth counted, self-limited or not, at any temperature that the paper tried, unless one foreign solid stayed favoured. The figures are rev-vdW-DF2's. Its new cases are too few for a pass. Of 6 processes that grew the metal, it grew it in 3, but all of those are just old cases with one more dose. In 6 that grew an oxide or a nitride, it grew no metal, but nothing else either. For 7 precursors, its temperatures of decomposition were a mean 219 K from the published ones (42% of the absolute temperature; +162 K with its sign), or 120 K (23%; +40 K) if their carbon can become graphite, against 85 K for guessing their median. Many of the published ones are only upper bounds, and one is disputed. On the old cases, which are no test of the changes, it grew the metal in 19 of the 24 that did (RPBE in 4, and rev-vdW-DF2 in 2 if every adsorbate crowds every other), and wrongly in 3 of the 11 that didn't. It was off by 78 K (16%; +58 K) in 18 lowest reported temperatures of growth, against 47 K for guessing, and by 267 K (50%; +255 K) in 8 of decomposition, or 126 K (24%; +37 K) with graphite, against 86 K. Temperatures outside 50 to 650 °C count as those ends, and without graphite 9 of the 15 precursors didn't decompose below 650 °C. Most of the processes that grew the metal burn the ligands of Ru, Rh or Ir, and none confirms the model's growth from a chloride, or of a silicide or an aluminide.", "Against the tabulated enthalpies of 26 whole reactions of 12 precursors (halides, carbonyls and RuO₄), for each molecule of precursor, the mean absolute error was 1.57 eV (47% of the mean size) in rev-vdW-DF2, 1.59 (47%) in r²SCAN+rVV10, 1.94 (57%) in optB88-vdW and 1.76 (52%) in RPBE. Every one was too far uphill in every method, so the methods' spread doesn't show this error. VASP repeated three of them in all but RPBE, and was a further 0.05 to 0.36 eV uphill (2% to 13% of the error). In rev-vdW-DF2, 93 differences between them of over 0.3 eV (5.1 on average) were 15% off, and 95% had the right sign. So rev-vdW-DF2 missed our pass mark (0.5 eV and 15%). For 3 that burn two precursors' ligands, the mean absolute error was 5.53 eV (8.9% of the mean size) in rev-vdW-DF2, 4.46 (7.1%) in r²SCAN+rVV10, 5.67 (9.1%) in optB88-vdW and 4.88 (7.8%) in RPBE. So rev-vdW-DF2 missed our pass mark (the same).", "Against 15 barriers of small molecules on Ru, Rh, Ir and NiAl, derived from measurements (three are those of functionals that match molecular beams, one of them RPBE), the mean absolute error was 0.41 eV (46% of the mean size) in rev-vdW-DF2, 0.50 (55%) in r²SCAN+rVV10, 0.35 (39%) in optB88-vdW and 0.16 (18%) in RPBE. On average rev-vdW-DF2 put the 7 from the gas 0.56 eV (77%) too low, the 5 splittings on the surface 0.29 eV (31%) too low and the 3 recombinations 0.28 eV (22%) too high. In rev-vdW-DF2, 29 differences between them of over 0.2 eV (0.87 on average) were 58% off, and 86% had the right sign. So rev-vdW-DF2 missed our pass mark (0.2 eV and 25%, with differences under 50% off and 85% right in sign). RPBE met it. Trends between faces are barely tested. No measured case had a halogen, a precursor or a large ligand, or was on Mo or a silicide.", "Against 9 binding energies of H, O and small molecules on Ru, Rh and Ir, derived from measurements, the mean absolute error was 0.33 eV (29% of the mean size) in rev-vdW-DF2, 0.49 (43%) in r²SCAN+rVV10, 0.33 (29%) in optB88-vdW and 0.29 (25%) in RPBE. In rev-vdW-DF2, all of them were too strong. RPBE's error is mostly that of NH₃ and two alkanes, which it binds too weakly or not at all. In rev-vdW-DF2, 7 differences between them of over 0.2 eV (0.61 on average) were 25% off, and 100% had the right sign. So rev-vdW-DF2 missed our pass mark (0.2 eV and 25%, with differences under 50% off and 85% right in sign). Trends between faces are barely tested. No measured case had a halogen, a precursor or a large ligand, or was on Mo or a compound."], "this_network": {"fragments": 70, "steps": {"with a saddle": 91, "with no saddle on their lowest proposed path": 2, "with an estimated top": 3}, "layers": 11}, "how_steps_are_given": "Each functional's list is the reaction energy and the barrier (electronic, in eV), and log10 of the rate constant per second at 200, 300 and 400 °C. All are for the bare face, and count from reactants that lie apart, so crowding changes them. A rate is the constant times each reactant's coverage, and a landing's is for one site at its dose's pressure. The bonds and the prefactor are rev-vdW-DF2's, and the prefactor goes with the electronic barrier at 300 °C. The lists of fastest steps rank only scissions, chosen transfers and desorption, and not additions or most other reverse steps, which may be faster.", "cycle": {"simulation": "rev-vdW-DF2's at 100 °C", "outcome": "unlimited growth, with solid C favoured", "its last cycle's balance for each Ru atom, to two figures, without traces but with side reactions, which an endless supply of gas can make huge": "Ru(chd)(CO)3(g) → Ru(s) + C6H6(g) + 3 CO(g) + H2(g)", "doubt": "For its gases to leave at 100 °C, the model's crowding has to weaken their binding: C6H6's by at least 1.2 eV. On a real face they may stay, or react in another way.", "route": "One closed route along that cycle's net flows, for one unit of Ru. Others run beside it, so its net reaction needn't be the balance. On balance this route takes up no CH3OH.", "net": {"reaction": "Ru(chd)(CO)3(g) → Ru(s) + C6H6(g) + 3 CO(g) + H2(g)", "electronic energy, and free energy at 200, 300 and 400 °C with each gas at 1 bar, in eV": {"rev-vdW-DF2": [2.6, -0.44, -0.99, -1.54], "r²SCAN+rVV10": [2.89, -0.15, -0.7, -1.25], "optB88-vdW": [2.48, -0.57, -1.12, -1.66], "RPBE": [2.16, -0.88, -1.43, -1.98]}, "agreement": "The functionals agree on the sign at 300 °C, where they differ by up to 0.73 eV, or 69% of its mean size.", "by_other_methods": {"about": "Enthalpy at 298 K, partly from measurement. The gases and the solid's free atoms are in each method, in Gaussians, with rev-vdW-DF2's vibrations. The atoms condense by their elements' measured enthalpies of sublimation (CRC Handbook, 2000), and a compound forms from its elements in rev-vdW-DF2. It has no spin–orbit coupling, whose lowering of a heavy atom would put deposition further downhill. No rate or simulation uses it. Against the tabulated enthalpies of 12 reductions of gaseous halides and oxides by H₂, the mean absolute error was 0.46 eV (20% of the mean size) in ωB97M-V, 0.55 (23%) in ωB97M(2) and 0.35 (15%) in CCSD(T). So ωB97M-V missed our pass mark (0.5 eV and 15%). On the 26 reactions by which the slabs' methods were checked, the mean absolute error was 0.72 eV (21% of the mean size) in ωB97M-V, 0.85 (25%) in ωB97M(2) and 0.32 (9.4%) in CCSD(T). On the 3 that burn ligands, the mean absolute error was 1.68 eV (2.7% of the mean size) in ωB97M-V, 1.68 (2.7%) in ωB97M(2) and 0.32 (2.1%) in CCSD(T) (on the 1 that gave a value). No scored case had Rh or Ir.", "enthalpy_at_25_°C_eV": {"CCSD(T)": 1.58, "ωB97M-V": 1.03, "ωB97M(2)": 2.01}}}, "doses": [{"dose": "Ru(chd)(CO)3", "sum": "Ru(chd)(CO)3(g) → Ru(s) + C6H6(g) + 3 CO(g) + H2(g)", "steps": [{"step": "Ru(chd)(CO)3(g) → Ru(chd)(CO)3*", "rev-vdW-DF2": [-3.74, 0.0, 3.7, 3.7, 3.6], "r²SCAN+rVV10": [-4.39, 0.0, 3.7, 3.7, 3.6], "optB88-vdW": [-3.45, 0.0, 3.7, 3.7, 3.6], "RPBE": [-1.2, 0.0, 3.7, 3.7, 3.6]}, {"step": "Ru(chd)(CO)3* → Ru(cyclo[CH2CHCHCHCHCH])(CO)3* + H*", "rev-vdW-DF2": [-0.33, 0.54, 10.2, 10.9, 11.4], "r²SCAN+rVV10": [-0.39, 0.52, 10.5, 11.1, 11.6], "optB88-vdW": [-0.27, 0.59, 9.7, 10.5, 11.0], "RPBE": [0.07, 0.92, 6.2, 7.6, 8.6], "bonds_at_the_saddle": "C–H 1.42 Å", "log10_prefactor": 15.7}, {"step": "Ru(cyclo[CH2CHCHCHCHCH])(CO)3* → Ru(CO)3* + cyclo[CH2CHCHCHCHCH]*", "rev-vdW-DF2": [-1.02, 0.12, 12.1, 12.3, 12.5], "r²SCAN+rVV10": [-1.06, 0.16, 11.7, 12.0, 12.2], "optB88-vdW": [-1.04, 0.0, 13.0, 13.1, 13.1], "RPBE": [-1.02, 0.01, 13.0, 13.1, 13.1], "bonds_at_the_saddle": "Ru–C 2.49 Å", "log10_prefactor": 13.4}, {"step": "cyclo[CH2CHCHCHCHCH]* → C6H6* + H*", "rev-vdW-DF2": [-0.62, 0.47, 9.4, 10.1, 10.6], "r²SCAN+rVV10": [-0.7, 0.51, 9.0, 9.8, 10.3], "optB88-vdW": [-0.53, 0.53, 8.7, 9.5, 10.1], "RPBE": [-0.48, 0.55, 8.5, 9.4, 10.0], "bonds_at_the_saddle": "C–H 1.60 Å", "log10_prefactor": 14.2}, {"step": "C6H6* → C6H6(g)", "rev-vdW-DF2": [2.45, 2.45, -9.6, -5.1, -1.9], "r²SCAN+rVV10": [2.83, 2.83, -13.7, -8.5, -4.8], "optB88-vdW": [2.2, 2.2, -7.0, -2.9, -0.1], "RPBE": [0.64, 0.64, 9.6, 10.8, 11.6], "log10_prefactor": 16.4}, {"step": "Ru(CO)3* → Ru(CO)2* + CO*", "note": "Its top isn't a converged saddle, but is held where a learned potential's was.", "rev-vdW-DF2": [-0.11, 0.21, 11.0, 11.3, 11.6], "r²SCAN+rVV10": [-0.18, 0.24, 10.7, 11.1, 11.4], "optB88-vdW": [-0.08, 0.23, 10.8, 11.2, 11.5], "RPBE": [-0.05, 0.26, 10.4, 10.9, 11.2], "log10_prefactor": 13.2}, {"step": "Ru(CO)2* → Ru(CO)* + CO*", "rev-vdW-DF2": [0.18, 0.41, 9.1, 9.9, 10.5], "r²SCAN+rVV10": [0.25, 0.51, 8.0, 9.0, 9.7], "optB88-vdW": [0.07, 0.33, 10.0, 10.6, 11.1], "RPBE": [-0.23, 0.13, 12.1, 12.4, 12.6], "bonds_at_the_saddle": "Ru–O 3.27 Å", "log10_prefactor": 13.5}, {"step": "Ru(CO)* → Ru* + CO*", "rev-vdW-DF2": [-0.19, 0.27, 10.0, 10.5, 10.9], "r²SCAN+rVV10": [-0.21, 0.27, 9.9, 10.5, 10.8], "optB88-vdW": [-0.22, 0.26, 10.1, 10.5, 10.9], "RPBE": [-0.22, 0.31, 9.6, 10.2, 10.6], "bonds_at_the_saddle": "Ru–C 2.84 Å", "log10_prefactor": 12.9}, {"step": "CO* → CO(g)", "times": "3", "rev-vdW-DF2": [2.03, 2.03, -5.3, -1.7, 0.8], "r²SCAN+rVV10": [2.22, 2.22, -7.3, -3.4, -0.6], "optB88-vdW": [1.99, 1.99, -4.8, -1.3, 1.1], "RPBE": [1.65, 1.65, -1.2, 1.7, 3.7], "log10_prefactor": 16.2}, {"step": "2 H* → H2*, with no saddle by assumption", "note": "Many starts of H2* fell apart as they relaxed on the learned potential PET-MAD, so the simulation lets it split and rejoin with no saddle, beside any path that has one. DFT didn't test that.", "reaction_energy_eV": {"rev-vdW-DF2": 0.71, "r²SCAN+rVV10": 0.77, "optB88-vdW": 0.67, "RPBE": 0.66}}, {"step": "H2* → H2(g)", "rev-vdW-DF2": [0.52, 0.52, 9.1, 9.9, 10.5], "r²SCAN+rVV10": [0.69, 0.69, 7.3, 8.5, 9.3], "optB88-vdW": [0.44, 0.44, 9.9, 10.6, 11.1], "RPBE": [0.28, 0.28, 11.6, 12.0, 12.3], "log10_prefactor": 14.5}, {"step": "Ru* → Ru(s)", "reaction_energy_eV": {"rev-vdW-DF2": -1.34, "r²SCAN+rVV10": -1.37, "optB88-vdW": -1.26, "RPBE": -1.24}}]}]}, "competing_reactions": {"fastest_steps_of_each_reactant_and_ligand": {"Ru(chd)(CO)3*": [{"step": "Ru(chd)(CO)3* → Ru(chd)(CO)2* + CO*", "rev-vdW-DF2": [-0.52, 0.2, 11.0, 11.4, 11.7], "r²SCAN+rVV10": [-0.49, 0.23, 10.7, 11.2, 11.5], "optB88-vdW": [-0.64, 0.11, 12.0, 12.2, 12.4], "RPBE": [-0.77, 0.14, 11.6, 11.9, 12.1], "bonds_at_the_saddle": "Ru–C 2.72 Å", "log10_prefactor": 13.2}, {"step": "Ru(chd)(CO)3* → Ru(cyclo[CH2CHCHCHCHCH])(CO)3* + H*", "values": "as above"}, {"step": "Ru(chd)(CO)3* → Ru(CO)3* + chd*", "note": "Its top isn't a converged saddle, but is held where a learned potential's was.", "rev-vdW-DF2": [-0.57, 1.55, -2.1, 0.7, 2.6], "r²SCAN+rVV10": [-0.62, 1.54, -2.0, 0.8, 2.7], "optB88-vdW": [-0.6, 1.49, -1.4, 1.2, 3.1], "RPBE": [-0.31, 1.98, -6.7, -3.1, -0.6], "log10_prefactor": 14.3}, {"step": "Ru(chd)(CO)3* → Ru(chd)(CO)3(g)", "rev-vdW-DF2": [3.74, 3.74, -19.1, -12.2, -7.3], "r²SCAN+rVV10": [4.39, 4.39, -26.0, -17.9, -12.2], "optB88-vdW": [3.45, 3.45, -16.0, -9.6, -5.2], "RPBE": [1.2, 1.2, 8.0, 10.2, 11.7], "log10_prefactor": 20.7}], "CH3OH*": [{"step": "CH3OH* → CH3OH(g)", "rev-vdW-DF2": [0.76, 0.76, 8.6, 9.8, 10.7], "r²SCAN+rVV10": [0.92, 0.92, 6.9, 8.5, 9.5], "optB88-vdW": [0.78, 0.78, 8.4, 9.6, 10.5], "RPBE": [0.12, 0.12, 13.0, 13.1, 13.1], "log10_prefactor": 16.5}, {"step": "CH3OH* → CH3O* + H*", "rev-vdW-DF2": [-0.69, 0.74, 7.1, 8.1, 8.8], "r²SCAN+rVV10": [-0.77, 0.8, 6.4, 7.5, 8.3], "optB88-vdW": [-0.65, 0.78, 6.6, 7.7, 8.5], "RPBE": [-0.46, 0.84, 6.0, 7.2, 8.0], "bonds_at_the_saddle": "O–H 1.43 Å", "log10_prefactor": 14.6}, {"step": "CH3OH* → CH2OH* + H*", "rev-vdW-DF2": [-0.25, 0.66, 6.6, 7.5, 8.2], "r²SCAN+rVV10": [-0.35, 0.64, 6.7, 7.6, 8.3], "optB88-vdW": [-0.1, 0.77, 5.3, 6.5, 7.3], "RPBE": [0.07, 0.88, 4.2, 5.5, 6.5], "bonds_at_the_saddle": "C–H 1.50 Å", "log10_prefactor": 13.3}], "chd*": [{"step": "chd* → cyclo[CH2CHCHCHCHCH]* + H*", "rev-vdW-DF2": [-0.78, 0.02, 13.0, 13.1, 13.1], "r²SCAN+rVV10": [-0.83, 0.02, 13.0, 13.1, 13.1], "optB88-vdW": [-0.72, 0.09, 13.0, 13.1, 13.1], "RPBE": [-0.64, 0.1, 12.9, 12.9, 13.0], "bonds_at_the_saddle": "C–H 1.39 Å", "log10_prefactor": 13.2}, {"step": "chd* → chd(g)", "rev-vdW-DF2": [2.48, 2.48, -8.4, -3.8, -0.6], "r²SCAN+rVV10": [2.89, 2.89, -12.8, -7.4, -3.7], "optB88-vdW": [2.29, 2.29, -6.4, -2.1, 0.8], "RPBE": [0.72, 0.72, 10.3, 11.7, 12.6], "log10_prefactor": 18.0}], "CO*": [{"step": "CO* → CO(g)", "values": "as above"}, {"step": "CO* → C* + O*", "rev-vdW-DF2": [-0.25, 2.03, -8.7, -5.1, -2.5], "r²SCAN+rVV10": [-0.44, 2.07, -9.1, -5.4, -2.8], "optB88-vdW": [-0.18, 2.13, -9.8, -5.9, -3.2], "RPBE": [0.21, 2.42, -12.9, -8.5, -5.4], "bonds_at_the_saddle": "C–O 1.77 Å", "log10_prefactor": 12.8}]}, "the_precursor_alone": {"about": "One dose and purge of the precursor on the clean face at 400 °C, in rev-vdW-DF2's simulation.", "gases_given_off_less_taken_up_per_nm2": {"CO(g)": 370000, "H2(g)": 120000, "Ru(chd)(CO)3(g)": -120000, "C6H6(g)": 120000, "chd(g)": 2.4}, "left_on_each_nm2": {"CCHC*": 0.75, "C2*": 0.13}, "one_of_its_routes": "Ru(chd)(CO)3(g) → Ru(s) + C6H6(g) + 3 CO(g) + H2(g)", "steps": [{"step": "Ru(chd)(CO)3(g) → Ru(chd)(CO)3*", "values": "as above"}, {"step": "Ru(chd)(CO)3* → Ru(cyclo[CH2CHCHCHCHCH])(CO)3* + H*", "values": "as above"}, {"step": "Ru(cyclo[CH2CHCHCHCHCH])(CO)3* → Ru(CO)3* + cyclo[CH2CHCHCHCHCH]*", "values": "as above"}, {"step": "cyclo[CH2CHCHCHCHCH]* → C6H6* + H*", "values": "as above"}, {"step": "C6H6* → C6H6(g)", "values": "as above"}, {"step": "Ru(CO)3* → Ru(CO)2* + CO*", "values": "as above"}, {"step": "Ru(CO)2* → Ru(CO)* + CO*", "values": "as above"}, {"step": "Ru(CO)* → Ru* + CO*", "values": "as above"}, {"step": "CO* → CO(g)", "times": "3", "values": "as above"}, {"step": "2 H* → H2*", "rev-vdW-DF2": [0.71, 0.75, 5.9, 7.5, 8.5], "r²SCAN+rVV10": [0.77, 0.79, 5.4, 7.0, 8.2], "optB88-vdW": [0.67, 0.72, 6.4, 7.9, 8.9], "RPBE": [0.66, 0.7, 6.5, 7.9, 9.0], "bonds_at_the_saddle": "H–H 1.18 Å", "log10_prefactor": 14.1}, {"step": "H2* → H2(g)", "values": "as above"}, {"step": "Ru* → Ru(s)", "values": "as above"}]}, "by_thermodynamics": {"about": "Each reactant's most favourable overall reaction by itself or with the film, whatever its rate, among the calculated solids and this network's gases, by rev-vdW-DF2's free energy at 300 °C.", "Ru(chd)(CO)3": {"reaction": "Ru(chd)(CO)3(g) → Ru(s) + 11/2 C(s) + 3/2 CO2(g) + 2 CH4(g)", "electronic energy, and free energy at 200, 300 and 400 °C with each gas at 1 bar, in eV": {"rev-vdW-DF2": [-3.62, -4.99, -5.26, -5.51], "r²SCAN+rVV10": [-3.72, -5.1, -5.36, -5.61], "optB88-vdW": [-3.59, -4.96, -5.23, -5.48], "RPBE": [-2.92, -4.29, -4.55, -4.81]}, "agreement": "The functionals agree on the sign at 300 °C, where they differ by up to 0.81 eV, or 16% of its mean size."}, "CH3OH": {"reaction": "CH3OH(g) → 1/4 CO2(g) + 3/4 CH4(g) + 1/2 H2O(g)", "electronic energy, and free energy at 200, 300 and 400 °C with each gas at 1 bar, in eV": {"rev-vdW-DF2": [-0.68, -0.99, -1.04, -1.09], "r²SCAN+rVV10": [-0.7, -1.01, -1.06, -1.11], "optB88-vdW": [-0.68, -0.99, -1.04, -1.1], "RPBE": [-0.78, -1.09, -1.15, -1.2]}, "agreement": "The functionals agree on the sign at 300 °C, where they differ by up to 0.11 eV, or 10% of its mean size."}}, "decomposition_in_the_gas": {"method": "Single points in Gaussian bases in our DFT code, on PBE0-D3(BJ) structures, for the single steps that a search with the learned potential OrbMol-v2 found likeliest. Saddles have transition-state theory's rates, and bonds that break without one a ceiling, from rejoining at every collision. The rates are for 10 Pa of the vapour in 100 Pa of N2, and are forward ones alone, so less is lost where the products rejoin. Surfaces, chains and routes of several steps aren't counted, and can be far faster. Against 5 measured rates of silanes' and aluminium alkyls' eliminations at high pressure, the rates were off by a mean factor of 18.1 in ωB97M-V, 19.8 in PBE0-D3(BJ) and 86.0 in r²SCAN-D4. As free-energy barriers, in ωB97M-V, 8 differences between them of over 0.2 eV (0.68 on average) were 29% off, and 100% had the right sign. So ωB97M-V missed our pass mark (tenfold, with differences under 50% off and 85% right in sign). No transition metal's rate was checked, nor the slowing at low pressure. These rates aren't in the simulation.", "Ru(chd)(CO)3": {"fastest_at_400_°C": "Ru(chd)(CO)3 → Ru(chd)(CO)2 + CO", "doubts": ["A cyclic diene can pass its hydrogens to the metal and on to another ligand, or lose them as H2, in several steps, which the total lacks."], "log10 of a ceiling on the calculated channels' forward rate per second at 200, 300 and 400 °C": {"ωB97M-V": [0.9, 4.0, 5.7], "PBE0-D3(BJ)": [-1.1, 2.3, 4.6], "r²SCAN-D4": [-1.6, 1.9, 4.3], "ωB97M(2)": [-0.6, 2.7, 4.9], "CCSD(T)": [0.6, 3.7, 5.6]}}, "CH3OH": {"fastest_at_400_°C": "CH3OH → CH3 + OH", "log10 of a ceiling on the calculated channels' forward rate per second at 200, 300 and 400 °C": {"ωB97M-V": [-27.2, -20.1, -15.0], "PBE0-D3(BJ)": [-26.3, -19.3, -14.4], "r²SCAN-D4": [-24.5, -17.9, -13.2], "ωB97M(2)": [-27.5, -20.3, -15.2], "CCSD(T)": [-26.8, -19.7, -14.8]}}}}, "simulated_growth": {"about": "Simulated every 25 °C. Growth is the metal's atoms a nm² in the last cycle, and counts from 0.15. It's unlimited, as in chemical vapour deposition, if it's over 30 or if a dose of the precursor by itself still deposits over a quarter as much after 200 to 1,900 s of it, on the shared steps, which lack any traps or routes that this cycle's add. That deposit may then still be changing, by tenfold or more. What one reactant deposits otherwise is named at about that share, and etching is a net loss of the metal. Such rates assume an endless supply of gas. Self-limited growth needn't be saturated, since the cycle may clear the residues that stop a reactant by itself. A window is where growth is self-limited, the metal's share of the deposit is within 9 at.% of the film's, the precursor doesn't go on depositing with its residues, and no foreign solid is named. One is named only if it's favoured at the end of every dose (in unlimited growth, of the precursor's), among the elements and the incomplete set of compounds, nearly all binary, that were calculated. The face also has to hold over one atom a nm² of each of its foreign elements, even if only in whole ligands, so a solid may be favoured within a window too. Of several, the one that gains most for each of its atoms is named, though another may be more stable. Where the cycles swing, and no solid passes that test in all of them, one that passes it in over half of them is named. All four functionals put every checked deposition from a halide, a carbonyl or RuO4 too far uphill, by about half of its enthalpy's mean size, so a lack of growth, or etching, may be false even where they agree.", "doubt": "The precursor's carbon has no sink in the model's main runs, so any that stays shuts the face, and limits the growth by assumption. A lack of deposition by the precursor alone, or a window's upper end, is therefore no sign that it's stable. In the other limit, if its carbon can also become graphite with no barrier, which may be too easy, the precursor alone first goes on depositing at 100 °C in rev-vdW-DF2. Only bare C atoms and chains become graphite, so any other fragments can jam the face, and delay that by over 100 K. Growth counts as self-limited at 650 °C in RPBE, though it's unlimited at a lower temperature. Only thresholds tell the two apart, so it may still rise in step with the dose. ", "rev-vdW-DF2": {"outcomes": {"50 to 75 °C": "no growth of Ru, with solid C favoured", "100 to 325 °C": "unlimited growth, with solid C favoured", "350 °C": "no growth of Ru, with solid C favoured", "375 °C": "unlimited growth, with solid C favoured", "400 to 450 °C": "no growth of Ru, with solid C favoured", "475 to 525 °C": "unlimited growth, with solid C favoured", "550 to 650 °C": "unlimited growth, with solid C favoured; the precursor by itself deposits more if its residues can form RuC (which is unstable to its elements at 300 °C, and so stands for an impure film)"}, "°C": [100, 200, 250, 300, 350, 400], "Ru in a cycle": [0.86, 42, 800, 100, 0, 0], "Ru from the precursor alone, with no sink for its carbon": [0.81, 42, 960, 100000], "Ru from the precursor alone, if its residues can form solids, and its carbon graphite, with no barrier": [0.81, 42, 960, 11000, 76000, 130000, 120000], "still_changing_in_the_last_cycle": "225 to 400, 450 and 650 °C", "earlier_cycles_that_did_grow_where_the_last_doesn't,_if_ten_or_more": {"350 °C": 76, "400 °C": 54}, "where_the_layer_swings_from_cycle_to_cycle_so_that_the_last_ones'_mean_is_given": "475 to 625 °C", "C left in broken ligands by its first dose": [0, 0, 0, 0.075, 0.91, 4.7, 11], "at_75_°C_where_the_cycles_give_no_growth": {"left_on_each_nm2": {"CO*": 12, "H*": 3.9}, "most_limiting_step": "CO* → CO(g), in the dose and purge of Ru(chd)(CO)3. Its barrier on the bare face is 2.03 eV. Made ten times faster both ways, it raises the growth a few cycles later from 0.075 to 0.46, the most of 11 tried that pile up no residue. Over the last 20 of 200 more cycles the mean growth is 0.46 with that haste, and 0.076 without."}}, "r²SCAN+rVV10": {"outcomes": {"50 to 75 °C": "no growth of Ru, with solid C favoured", "100 to 350 °C": "unlimited growth, with solid C favoured", "375 to 450 °C": "no growth of Ru, with solid C favoured", "475 to 500 °C": "unlimited growth, with solid C favoured", "525 °C": "no growth of Ru, with solid C favoured", "550 °C": "unlimited growth, with solid C favoured", "575 to 650 °C": "unlimited growth, with solid C favoured; the precursor by itself deposits more if its residues can form RuC (which is unstable to its elements at 300 °C, and so stands for an impure film)"}, "°C": [100, 200, 250, 300, 350, 400], "Ru in a cycle": [0.16, 6.6, 180, 2000, 180, 9.1, 0], "Ru from the precursor alone, with no sink for its carbon": [0.19, 6.9, 190, 2700, 5500, 12000, 57000], "Ru from the precursor alone, if its residues can form solids, and its carbon graphite, with no barrier": [0.19, 6.9, 190, 2800, 25000, 120000, 120000], "still_changing_in_the_last_cycle": "250 to 350 and 400 to 525 °C", "earlier_cycles_that_did_grow_where_the_last_doesn't,_if_ten_or_more": {"375 °C": 53, "400 °C": 62}, "where_the_layer_swings_from_cycle_to_cycle_so_that_the_last_ones'_mean_is_given": "550 to 650 °C", "C left in broken ligands by its first dose": [0, 0, 0, 0.014, 0.17, 1.1, 3.9], "at_75_°C_where_the_cycles_give_no_growth": {"left_on_each_nm2": {"CO*": 12}, "most_limiting_step": "CO* → CO(g), in the dose and purge of Ru(chd)(CO)3. Its barrier on the bare face is 2.22 eV. Made ten times faster both ways, it raises the growth a few cycles later from 0.04 to 0.2, the most of 11 tried that pile up no residue. Over the last 20 of 200 more cycles the mean growth is 0.21 with that haste, and 0.04 without."}}, "optB88-vdW": {"outcomes": {"50 °C": "no growth of Ru, with solid C favoured", "75 to 400 °C": "unlimited growth, with solid C favoured", "425 to 450 °C": "no growth of Ru, with solid C favoured", "475 to 550 °C": "unlimited growth, with solid C favoured", "575 to 600 °C": "unlimited growth, with solid C favoured; the precursor by itself deposits more if its residues can form RuC (which is unstable to its elements at 300 °C, and so stands for an impure film)", "625 to 650 °C": "unlimited growth, with solid C favoured"}, "°C": [100, 200, 250, 300, 350, 400], "Ru in a cycle": [2.5, 100, 600, 9100], "Ru from the precursor alone, with no sink for its carbon": [2.4, 100, 1900, 18000], "Ru from the precursor alone, if its residues can form solids, and its carbon graphite, with no barrier": [2.4, 100, 1900, 19000, 89000, 130000, 120000], "still_changing_in_the_last_cycle": "225 to 450 °C", "where_the_layer_swings_from_cycle_to_cycle_so_that_the_last_ones'_mean_is_given": "475 to 550 °C", "C left in broken ligands by its first dose": [0, 0, 0, 6.3, 15], "at_50_°C_where_the_cycles_give_no_growth": {"left_on_each_nm2": {"CO*": 12, "H*": 1.3}, "most_limiting_step": "CO* → CO(g), in the dose and purge of Ru(chd)(CO)3. Its barrier on the bare face is 1.99 eV. Made ten times faster both ways, it raises the growth a few cycles later from 0.019 to 0.11, the most of 8 tried that pile up no residue. Over the last 20 of 200 more cycles the mean growth is 0.11 with that haste, and 0.019 without."}}, "RPBE": {"°C": [100, 200, 250, 300, 350, 400], "Ru in a cycle": [900, 2800, 4400, 820], "Ru from the precursor alone, with no sink for its carbon": [900, 2700, 450, 110], "Ru from the precursor alone, if its residues can form solids, and its carbon graphite, with no barrier": [900, 2900, 7600, 12000], "still_changing_in_the_last_cycle": "350 to 650 °C", "C left in broken ligands by its first dose": [0, 0, 0, 0, 0.017, 0.49], "at_75_°C_where_the_cycles_give_no_growth": {"most_limiting_step": "CO* → CO(g), in the dose and purge of Ru(chd)(CO)3. Its barrier on the bare face is 1.65 eV. Made ten times faster both ways, it raises the growth a few cycles later from 0.11 to 0.47, the most of 8 tried that pile up no residue. Over the last 20 of 200 more cycles the mean growth is 0.49 with that haste, and 0.11 without."}}, "rev-vdW-DF2, if every adsorbate crowds every other": {"50 to 75 °C": "no growth of Ru, with solid C favoured", "100 to 575 °C": "unlimited growth, with solid C favoured", "600 °C": "unlimited growth, with solid C favoured; the precursor by itself deposits more if its residues can form RuC (which is unstable to its elements at 300 °C, and so stands for an impure film)", "625 to 650 °C": "unlimited growth, with solid C favoured"}}, "one_simulated_cycle": {"about": "Cycle 100 of rev-vdW-DF2's simulation at 100 °C, on each nm². Only the largest amounts are given.", "doses": [{"dose": "Ru(chd)(CO)3", "gases_given_off_less_taken_up": {"CO(g)": 2.6, "Ru(chd)(CO)3(g)": -0.86, "C6H6(g)": 0.86, "H2(g)": 0.5}, "left_after_its_purge": {"CO*": 12, "H*": 3.6}}, {"dose": "CH3OH", "gases_given_off_less_taken_up": {"H2(g)": 0.38, "CH3OH(g)": -0.016}, "left_after_its_purge": {"CO*": 12, "H*": 2.9}}]}, "simulated_window_up_to_400_°C": {"rev-vdW-DF2": "none", "r²SCAN+rVV10": "none", "optB88-vdW": "none", "RPBE": "none", "agreement": "No functional has one.", "rev-vdW-DF2, if every adsorbate crowds every other": "none"}}